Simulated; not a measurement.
{"formula": "SrScHfPt2", "space_group": "I-4m2", "property": "Bader charges", "method": {"name": "r²SCAN, with Bader's analysis of the density", "program": "our DFT code", "known_error": "In our tests on over 100 crystals, our DFT code's and VASP's mean charges of an element differed by 0.01 e in the median, and by about 0.3 e at most, in perchlorates, where our DFT code's match a calculation with all the electrons."}, "notes": ["A Bader charge is not an oxidation state: in a salt it's usually smaller, and in an alloy it also counts how the atoms share the space.", "Our own script averages the atoms' charges, and gives any maximum of the density on a bond between two like atoms of a non-metal or metalloid to those atoms.", "Electrons between the atoms, as in an electride, count as an atom's unless the density has a maximum there.", "The values leave out spin–orbit coupling."], "values": {"mean_charges_e": {"Sr": 1.36, "Sc": 1.51, "Hf": 1.43, "Pt": -2.15}, "mean_basin_volumes_Å3": {"Sr": 19.6, "Sc": 11.8, "Hf": 17.1, "Pt": 34.1}}, "structure": {"cell": {"a": 4.573, "c": 11.154}, "sites": [["Sr", "2a", 0, 0, 0], ["Sc", "2c", 0, 0.5, 0.25], ["Hf", "2d", 0, 0.5, 0.75], ["Pt", "4e", 0, 0, 0.3788]], "relaxed_in": "r²SCAN", "starting_structure": "a calculated one from the Alexandria database"}, "ground_state": {"method": "r²SCAN", "program": "our DFT code", "energy_above_hull_meV_per_atom": 49, "magnetic_order": "none"}, "run_times": {"this_property": ["Our DFT code, r²SCAN single point with Bader charges (5 atoms, 864 k-points): 33 s on 4 vCPUs (AMD EPYC)."]}}